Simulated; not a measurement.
{"formula": "CaGeO3", "space_group": "Pnma", "property": "point defect", "of": {"defect": "Ge on Ca's site"}, "method": {"name": "HSE06 supercell at one k-point, with the atoms held where r²SCAN left them after a search in PBEsol, and corrected for its size", "program": "VASP 6.6.1, with our DFT code for the band gap and the permittivities, and pydefect 0.10.1 for the correction", "known_error": "This sort of defect wasn't checked systematically, but donors' levels deeper than 0.1 eV were 0.3 eV from measured ones on average, and anion vacancies' 0.5 eV."}, "notes": ["Charges from +2 to 0 were calculated, in a supercell of 80 atoms whose images lie 10.5 Å apart. There, at one mean-value k-point, away from Γ, VASP relaxed twelve defect structures with PBEsol, and then, with r²SCAN, the best at each charge that the defect held. A relaxation stops, often at its first step in the second functional, once it is predicted to gain under 4 meV more in the first or 8 meV in the second, and that gain is counted. One that runs out of steps may have up to 50 meV left. The size correction (after Kumagai and Oba) uses a static permittivity of 17.1 to 19.0 by axis.", "Only the nearest neighbours are listed, so longer bonds may be left out.", "The remaining notes are on the crystal's structure and ground state.", "A real form can lie above another if it is made at high pressure or temperature. DFT can also misrank two forms, as r²SCAN puts rutile above anatase, and hcp Co above bcc.", "The gap in r²SCAN is typically 20 to 30% too narrow, by our tests."], "caution": "Some of these results are doubtful; see the notes after them.", "values": {"host_band_gap_eV": 3.88, "stable_charges": [2, 0], "further_charges_may_be_stable": true, "transition_levels": [{"charges": "+2/0", "above_valence_band_eV": 2.37, "below_conduction_band_eV": 1.52}]}, "structure": {"cell": {"a": 5.285, "b": 7.449, "c": 5.261}, "sites": [["Ca", "4c", 0.035, 0.25, 0.493], ["Ge", "4a", 0, 0, 0], ["O", "4c", 0.4882, 0.25, 0.5676], ["O", "8d", 0.2145, 0.5351, 0.7136]], "relaxed_in": "r²SCAN", "starting_structure": "a calculated one from the Materials Project"}, "ground_state": {"method": "r²SCAN", "program": "our DFT code", "energy_above_hull_meV_per_atom": 65, "magnetic_order": "none"}, "notes_on_the_results": {"notes": ["VASP then ran HSE06 on three of the defect's structures and on the perfect cell, with the atoms held. Those are the states that were stable in r²SCAN or might become so, and the hybrid hasn't tested any other charge. The valence-band top is the perfect cell's highest level, moved by r²SCAN's step from its k-point to the true top, and the gap of 3.9 eV is HSE06's by our DFT code.", "As the Fermi level rises through the gap, the defect's charge goes from +2 to 0. (+2/0) lies 2.37 eV above the valence-band top and 1.52 eV below the conduction-band bottom. It takes more than one electron at once (negative U), and there the charge +1 lies 0.10 eV higher. No negative state was found to be stable in the gap.", "Counting from the valence-band top, the study from r²SCAN's energies, in the same gap, has (+2/0) at 2.38 eV.", "At a charge of +2, it has 6 O at 1.91 to 2.16 Å, where Ca had 8 O at 2.32 to 2.60 Å (of which 2 O are now 2.98 to 3.03 Å away), and lies 0.4 Å off the site. At a charge of 0, it has 8 O at 2.22 to 2.70 Å, where Ca had 8 O at 2.32 to 2.60 Å.", "No run was made at a negative charge, since the search stops where PBEsol shows no level of the defect's own for more electrons, so such a state isn't ruled out.", "HSE06 often makes so wide a gap too narrow, by a few tenths of an eV or, in the widest, by over 2 eV, so levels may lie further from one edge or both than is given, and one just inside the true gap may be missed.", "The remaining notes are on the crystal's structure and ground state.", "The crystal lies 65 meV per atom above another structure of this formula, one from the Materials Project in space group I4_1/a."]}, "run_times": {"this_property": ["Our DFT code, r²SCAN single point (20 atoms, 54 k-points): 9 s on 4 vCPUs (AMD EPYC).", "Our DFT code, HSE06 single point (20 atoms, 54 k-points): 46 s on 16 vCPUs (AMD EPYC).", "Our DFT code, r²SCAN single point with band energies (20 atoms, 96 k-points, bands at 4 k-points): 15 s on 4 vCPUs (AMD EPYC).", "Our DFT code, r²SCAN DFPT Γ-point phonons, permittivity and Born charges with their ground state (20 atoms, 72 k-points, further k-points of its own for the field's response): 61 s on 16 vCPUs (AMD EPYC).", "pydefect, finite-size charge corrections, 11 runs: 2 s each on 4 vCPUs, summing to 22 s.", "Its runs, timed or not, include those on the perfect crystal, and the semilocal search for the defect's structures."]}}